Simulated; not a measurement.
{"formula": "Ce3Pt4", "space_group": "R-3", "property": "magnetic moments under pressure", "method": {"name": "r²SCAN, from cells of slightly less and more volume with the shape and atoms relaxed, at 0 K", "program": "dft", "known_error": "In our tests of r²SCAN on three strongly magnetic metals, the net moment's fall with pressure was within 12% of the measured one in two of them, but three times too small in YFe₂, and in 29 crystals whose d ln m/d ln V was 1 or more, another meta-GGA found no magnetic order in half, and typically differed by a factor of two in the rest."}, "notes": ["The values leave out spin–orbit coupling.", "The remaining notes are on the crystal's structure and ground state.", "r²SCAN leaves the 4f electron of trivalent Ce at the Fermi level, which can make an insulator a metal. A partly filled 4f shell has several states in r²SCAN, and a calculation can end in one that is up to 0.1 eV per atom above the lowest.", "r²SCAN can give a metal moments that are too large, or that the real one lacks, and can choose the wrong order."], "caution": "Some of these results are doubtful; see the notes after them.", "structure": {"cell": {"a": 13.697, "c": 5.741}, "sites": [["Ce", "18f", 0.0437, 0.2095, 0.241], ["Pt", "3a", 0, 0, 0], ["Pt", "3b", 0, 0, 0.5], ["Pt", "18f", 0.0565, 0.2776, 0.7212]], "relaxed_in": "r²SCAN", "starting_structure": "a calculated one from the Materials Project"}, "values": {"log_moment_slope_with_log_volume": 1.09, "hydrostatic_bulk_modulus_GPa": 94.5}, "ground_state": {"method": "r²SCAN", "program": "dft", "energy_above_hull_meV_per_atom": 4, "magnetic_order": "ferromagnetic", "kind_of_order_is_decided_in_this_method": false}, "notes_on_the_results": {"notes": ["With 2% less and more volume (steps of 0.02 in ln V), and the shape and atoms relaxed, in the same magnetic order, the pressure changes by +1.97 and −1.81 GPa, which is a bulk modulus of 94.5 GPa. Each 1% of volume changes a by 0.39% and c by 0.22%.", "The integral of the spin density's size, which is 0.45 μB per atom, changes by −2.35% when squeezed and by +2.02% when stretched, so d ln m/d ln V is 1.09. The net moment changes by −0.068 and +0.057 μB per formula unit.", "Its elastic constants didn't settle whether the structure is mechanically stable, and these results are for it with its symmetry kept.", "The remaining notes are on the crystal's structure and ground state.", "The magnetic order is undecided, since the lowest states are too close to rank with confidence."]}, "run_times": {"this_property": ["r²SCAN relaxation in a fixed cell, with its SCF unconverged, 5 runs (14 atoms, 320 k-points, spin-polarised): 5.5 to 7.5 min each on 16 vCPUs (AMD EPYC), summing to 32 min.", "r²SCAN relaxation in a fixed cell, 5 runs (14 atoms, 320 k-points, spin-polarised): from 21 min (3 steps) to 30 min (5 steps) on 32 vCPUs (AMD EPYC), summing to 2.1 h.", "Together these used 74 vCPU-hours."]}}